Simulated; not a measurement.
{"formula": "C6H8Mn3O10P2", "space_group": "P2_1/c", "property": "magnetic ordering temperature, exchange couplings and magnons", "method": {"name": "r²SCAN+rVV10 fit to collinear orders' energies, with a classical Monte Carlo", "program": "The DFT code and UppASD 6.0.2", "known_error": "On insulators in our tests, it came within a quarter of the measured ordering temperature for 8 of 17, and was mostly too high."}, "notes": ["These values belong to the calculated collinear order, which may well not be the real one, and another order would have others.", "The couplings are from the energies of collinear orders, with the relaxed crystal held. 19 runs were made, in cells of up to 116 atoms. The k-meshes have 8 to 16 points.", "The Curie–Weiss temperature is much rougher than an ordering temperature, and can have the wrong sign where couplings compete.", "A coupling's neighbours are the number of such pairs that an atom of its first site has, on average.", "With the same couplings, quantum spins S would have mean-field and Curie–Weiss temperatures (S + 1)/S times as large as these classical ones.", "For Cr, Mn, Fe and Ni, r²SCAN's couplings are about 1.2 to 2.2 times too strong (judging by Alaei et al., arXiv:2504.15764). Classical spins order too low, which partly hides that in the temperature.", "An element's sites are numbered as they come in the structure.", "The remaining notes are on the crystal's structure and ground state.", "Without a U, the gap in r²SCAN+rVV10 of a compound with moments on an open d shell can be several times too narrow.", "r²SCAN+rVV10 can choose the wrong magnetic order, or give one to a crystal that really has none."], "caution": "Some of these results are doubtful; see the notes after them.", "values": {"curie_temperature_K": 9.0, "mean_field_temperature_K": 50, "curie_weiss_temperature_K": -77, "model_keeps_the_order": true, "magnon_bandwidth_meV": 6.9, "mean_spins_with_what_they_induce_μB": {"Mn1": 5.0, "Mn2": 5.0}, "chief_couplings": [{"pair": "Mn2–Mn2", "distance_Å": 3.27, "neighbours": 1, "spins": "parallel", "J_meV": -0.6}, {"pair": "Mn2–Mn2", "distance_Å": 5.05, "neighbours": 2, "spins": "parallel", "J_meV": -1.16}, {"pair": "Mn2–Mn2", "distance_Å": 5.56, "neighbours": 2, "spins": "parallel", "J_meV": -0.81}, {"pair": "Mn1–Mn2", "distance_Å": 3.56, "neighbours": 2, "spins": "opposed", "J_meV": -5.76}, {"pair": "Mn1–Mn2", "distance_Å": 3.94, "neighbours": 2, "spins": "opposed", "J_meV": -5.93}, {"pair": "Mn1–Mn2", "distance_Å": 5.63, "neighbours": 2, "spins": "opposed", "J_meV": -0.08}, {"pair": "Mn1–Mn2", "distance_Å": 6.0, "neighbours": 2, "spins": "opposed", "J_meV": -0.16}, {"pair": "Mn1–Mn1", "distance_Å": 6.52, "neighbours": 4, "spins": "parallel", "J_meV": -0.81}]}, "structure": {"cell": {"a": 8.133, "b": 9.31, "c": 9.141, "beta": 104.23}, "sites": [["Mn", "2a", 0, 0, 0], ["Mn", "4e", 0.0732, 0.1345, 0.6126], ["H", "4e", 0.3623, 0.7129, 0.6476], ["H", "4e", 0.3675, 0.6523, 0.8298], ["H", "4e", 0.421, 0.5903, 0.4274], ["H", "4e", 0.4356, 0.5352, 0.2493], ["C", "4e", 0.3412, 0.7464, 0.7561], ["C", "4e", 0.3577, 0.1612, 0.1327], ["C", "4e", 0.4541, 0.6282, 0.3247], ["P", "4e", 0.1207, 0.7132, 0.2301], ["O", "4e", 0.0128, 0.6512, 0.6813], ["O", "4e", 0.0719, 0.5924, 0.1113], ["O", "4e", 0.0879, 0.6724, 0.3829], ["O", "4e", 0.26, 0.0575, 0.0909], ["O", "4e", 0.3113, 0.2089, 0.6412]], "relaxed_in": "r²SCAN+rVV10", "starting_structure": "a measured one from the Crystallography Open Database"}, "ground_state": {"method": "r²SCAN+rVV10", "program": "dft", "energy_above_hull_meV_per_atom": 125, "magnetic_order": "ferrimagnetic", "kind_of_order_is_decided_in_this_method": false}, "notes_on_the_results": {"notes": ["They are fitted to E = −Σ J e·e over pairs of unit vectors, so a positive J favours parallel spins. There are 10 couplings, out to 7.6 Å, which take in those of longer bonds. Of the couplings, 2 are too small to tell from none, and taken as none. The fit misses the energies by 0.02 meV per spin, where those energies span 16 meV per spin.", "All of one atom's couplings add up to: Mn1 +20.6, Mn2 +7.39 meV. In such a sum each counts as positive where it favours this order. In the model, parallel spins lie 16 meV per spin above this order, with the structure held.", "In the model this order is stable against every small turn, so no spiral, canting or other order lies lower.", "In one direction its order has next to no stiffness, since its layers or chains are hardly coupled or since couplings cancel, and a lone layer or chain of such spins never quite orders. So the Monte Carlo's figure is only an estimate: the temperature at which the order spreads across the finite sample that was simulated, or across one of its layers. Whether and where the real crystal orders would depend on its anisotropy and on quantum fluctuations, which are left out. In a ferrimagnet the Curie–Weiss temperature describes only the susceptibility far above the transition, and says little about the transition itself.", "The magnons are from linear spin-wave theory without anisotropy, and some spins twist almost freely, at least in one direction, so no stiffness is given for the long waves.", "The remaining notes are on the crystal's structure and ground state.", "The magnetic order is undecided, since the lowest states are too close to rank with confidence.", "The gap depends on the order: in r²SCAN+rVV10 and on the same k-points, another state, with opposed spins and no net moment, has a gap that is 0.10 eV wider."]}, "run_times": {"this_property": ["r²SCAN+rVV10 single point, 19 runs (spin-polarised): from 15 s (58 atoms, 16 k-points) to 40 s (116 atoms, 8 k-points) on 16 vCPUs, summing to 8.6 min.", "UppASD, classical Heisenberg Monte Carlo temperature scan with the model's ground state and spin waves (6 spins and 30 couplings per cell, supercells of some thousands of spins): 60 s on 16 vCPUs (AMD EPYC).", "Together these used 2.6 vCPU-hours."]}}